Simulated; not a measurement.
{"formula": "Pt4B", "space_group": "R-3m", "property": "relaxed structure and formation energy", "method": {"name": "r²SCAN", "program": "our DFT code", "known_error": "On alloys and other crystals with few anions or none in our tests, it missed measured formation enthalpies by 0.05 eV per atom and volumes by 1.5% on average. Its competing phases and elements may have used one too. Put on one zero, their energies agreed within 0.13 meV per atom in nine of ten, but about one magnetic run in fifty ended in another state."}, "notes": ["A learned potential took the relaxation's first steps, and DFT finished it. No distortion of lower symmetry was looked for, except any that an order of spins or orbitals brings, so the crystal may be unstable against one.", "The values with spin–orbit coupling rest on a further run, with no atom moved. All the others leave it out. In our tests on six compounds, our DFT code and VASP differed by 0.01 eV per atom on average in the coupling's effect on the formation energy.", "The hull is built from a list of measured and predicted phases of these elements, in the same method. Most of those were relaxed by a learned potential and then loosely by DFT, which in a few left the potential's cell as it was.", "In our tests the cohesive energies of 22 transition metals missed by 0.4 eV per atom on average, and a compound carries its elements' errors in proportion.", "The states at the Fermi level are averaged over about 0.1 eV.", "A label such as Pt1 counts that element's sites, in the structure's order.", "The formation energy is relative to fcc Pt and α-rhombohedral B."], "values": {"formation_energy_eV_per_atom": -0.166, "energy_above_hull_meV_per_atom": 25, "cohesive_energy_eV_per_atom": 5.95, "band_gap_eV": 0.0, "states_at_fermi_level_per_eV_per_atom": 0.58, "unenhanced_sommerfeld_coefficient_mJ_per_K2_per_mol_of_atoms": 1.38, "density_g_per_cm3": 18.6, "volume_Å3_per_atom": 14.13, "magnetic_order": "none", "formation_energy_with_spin_orbit_eV_per_atom": -0.14, "band_gap_with_spin_orbit_eV": 0.0, "states_at_fermi_level_with_spin_orbit_per_eV_per_atom": 0.59, "dimensions_of_bonding": 3, "is_polar": false, "nearest_neighbours_Å": {"Pt–B": 2.14, "Pt–Pt": 2.77}, "neighbours": {"Pt1": "10 Pt (1 at 2.77, 6 at 2.78 and 3 at 2.94 Å)", "Pt2": "2 B at 2.14 and 2.16 Å (96° apart) and 10 Pt at 2.77 to 2.94 Å", "B": "6 Pt (3 at 2.14 and 3 at 2.16 Å) [BPt₆ trigonal prism]"}, "lowest_mixture_of_other_formulas": [{"formula": "Pt3B", "space_group": "P222_1", "share_of_atoms": 0.8, "formation_energy_eV_per_atom": -0.238, "structure_is_by_analogy": true}, {"formula": "Pt", "share_of_atoms": 0.2}], "energy_above_that_mixture_meV_per_atom": 25}, "structure": {"cell": {"a": 5.558, "c": 15.843}, "sites": [["Pt", "6c", 0, 0, 0.0873], ["Pt", "18h", 0.1663, 0.8337, 0.2427], ["B", "6c", 0, 0, 0.3344]], "relaxed_in": "r²SCAN", "before_relaxation": {"source": "a guess, made by putting other elements into another crystal's structure, and relaxing or resizing it with learned potentials", "space_group": "R-3m", "cell": {"a": 5.579, "c": 15.678}, "sites": [["Pt", "6c", 0, 0, 0.086], ["Pt", "18h", 0.166, 0.834, 0.2427], ["B", "6c", 0, 0, 0.3338]]}}, "notes_on_the_results": {"notes": ["Another structure of this formula, one from our own calculations in space group Pmma, lies 8 meV per atom below the crystal. That structure has a formation energy of −0.174 eV per atom and 14.5 Å³ per atom, and is listed with 10 atoms in its primitive cell. On its own mesh of k-points, that structure's gap is zero in r²SCAN.", "The relaxed crystal is itself among the listed phases, one built by analogy with a form of Pt₃GaB.", "No lower state came from starting with parallel or opposed spins."]}, "run_times": {"relaxation_and_ground_state": ["The learned potential PET-MAD, first guess at the structure, which DFT may not use (10 atoms): 10 s on 4 vCPUs (AMD EPYC).", "Our DFT code, r²SCAN single point, 9 runs (10 atoms): from 7 s (4×4×4 k-mesh, spin-polarised) to 16 s (245 k-points, spin-polarised, light settings) on 4 vCPUs (AMD EPYC), summing to 97 s.", "Our DFT code, r²SCAN single point, 4 runs (20 atoms, spin-polarised, light settings): from 12 s to 17 s (both of those: 200 k-points) on 16 vCPUs (AMD EPYC), summing to 56 s.", "Our DFT code, r²SCAN relaxation (10 atoms, 320 k-points, 6 steps): 7 s on 16 vCPUs (AMD EPYC).", "Our DFT code, r²SCAN single point with band energies (10 atoms, 7×7×7 k-mesh, bands at 189 k-points): 6 s on 16 vCPUs (AMD EPYC).", "Our DFT code, r²SCAN single point with density of states (10 atoms, 196 k-points, 1,568-point k-mesh for the density of states): 7 s on 16 vCPUs (AMD EPYC).", "Our DFT code, r²SCAN+SOC single point with density of states (10 atoms, 196 k-points, 1,568-point k-mesh for the density of states): 18 s on 16 vCPUs (AMD EPYC).", "Together these used 32 vCPU-minutes."]}}